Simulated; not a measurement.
{"formula": "Rb2CaZn3F12", "space_group": "R-3m", "property": "band gap", "method": {"name": "HSE06, without phonons or spin–orbit coupling", "program": "dft", "known_error": "In our tests HSE06 and r²SCAN disagreed on which magnets are half-metals, as on Co₂MnSi and Co₂FeSi, and we have no test of one spin's gap against measurement."}, "notes": ["HSE06 exaggerates a metal's splitting of the spins, and can make a half-metal of one that really has no such gap, or no moments.", "The calculation keeps the crystal's symmetry, so it could miss a gap that needs orbitals or charges to order, or atoms to pair.", "The remaining notes are on the crystal's structure and ground state.", "Without a U, r²SCAN can turn an insulating oxide or halide with moments into a metal.", "r²SCAN can give a metal moments that are too large, or that the real one lacks, and can choose the wrong order."], "caution": "The crystal's structure or ground state is in some doubt; see the notes after the results.", "values": {"band_gap_eV": 0.0, "gap_of_one_spin_eV": 7.62, "sizes_of_the_largest_moments_within_atomic_spheres_μB": {"Zn": 0.21, "F": 0.14}}, "structure": {"cell": {"a": 7.445, "c": 17.279}, "sites": [["Rb", "6c", 0, 0, 0.3851], ["Ca", "3a", 0, 0, 0], ["Zn", "9d", 0.5, 0, 0.5], ["F", "18h", 0.1289, 0.8711, 0.1668], ["F", "18h", 0.1604, 0.8396, 0.9438]], "relaxed_in": "r²SCAN", "starting_structure": "a calculated one from the Alexandria database"}, "ground_state": {"method": "r²SCAN", "program": "dft", "energy_above_hull_meV_per_atom": 31, "band_gap_eV": 0.0, "magnetic_order": "ferromagnetic", "kind_of_order_is_decided_in_this_method": false}, "notes_on_the_results": {"notes": ["It is a half-metal in HSE06: the majority spin has a gap of 7.62 eV, with the Fermi level about 0.7 eV above the gap's lower edge.", "In r²SCAN it is a half-metal too.", "The remaining notes are on the crystal's structure and ground state.", "The magnetic order is undecided, since the lowest states are too close to rank with confidence.", "The ground state's Fermi level lies about 0.5 eV below a gap of about 5.7 eV, with 2 holes between them for every 18 atoms."]}, "run_times": {"this_property": ["HSE06 single point with band energies (18 atoms, 4×4×4 k-mesh, bands at 2 k-points, spin-polarised): 2.7 min on 16 vCPUs (Intel Xeon)."]}}